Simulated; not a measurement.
{"formula": "GeSi3", "space_group": "P-4m2", "property": "a dopant's or impurity's charge states, levels and formation energy", "of": {"defect": "Cr on Si's site", "site": ["Si", "2g", 0, 0.5, 0.2549]}, "series": ["Guests on Si's site in GeSi3 (P-4m2)", "Cr on Si's site in different crystals"], "results": {"r²SCAN": {"method": {"name": "r²SCAN supercell at one k-point, searched from several starting structures in PBEsol, corrected for its size, and set against HSE06's band edges, with the energies of the states that are stable or nearly so from a larger supercell of 96 atoms at four k-points", "program": "VASP 6.6.1 for the supercells and the alignment of the band edges, and our DFT code for the host's permittivities, gap in HSE06 and competing phases, with our own scripts for the search, the relaxations and the size correction", "known_error": "As it's run here, against 45 measured levels of 3d metals on a site (19 in Si or Ge), this method was 0.21 eV off on average, or 17% of the gap (101% at worst), and mostly too high, where guessing mid-gap is 24% off. Any that it didn't find in the gap (8) count as at its edge. That missed our pass mark, since it often mistook the change from one guest to another. As it's run here, 30 levels of 3d metals were 0.19 eV from measured ones on average, or 22% of their mean depth, and mostly too high. Any that it didn't find in the gap (1) count as at its edge. For impurities of all sorts it missed our pass mark in Ge, since it lacked over a fifth of the levels and it often mistook the change from one guest to another: 29 levels were 24% of the gap off on average, and mostly too high. The tests of the method as it's run here weren't blind: the calculation, and our rules for which values count, were refined after results on those cases had been seen, though nothing was fitted to them. With earlier builds and no larger supercell, a blind test passed our mark on 28 levels of Ti to Cu, nearly all in tetrahedral semiconductors, whose depths were 0.18 eV from measured ones on average (21% of the mean depth), though both in gaps of over 3.5 eV were 0.8 eV too high. Formation energies were checked only for 8 interstitial 3d metals in Si, and were 0.43 eV (16%) from measured ones on average, and mostly too low.", "formation_energies": "They are VASP's, all lowered by 0.03 eV, which is our DFT code's difference from it on single points at a charge of 0, each with its own elements. That is because VASP's PAW files here are lighter."}, "values": {"host_band_gap_in_HSE06_eV": 0.92, "stable_charges": [0, -1], "transition_levels": [{"charges": "0/-1", "above_valence_band_eV": 0.9, "below_conduction_band_eV": 0.02}], "formation_energy_with_fermi_level_at_valence_band_top_eV": {"0": 2.91, "-1": 3.81, "-2": 5.16}, "formation_energy_with_fermi_level_in_mid_gap_eV": 2.91, "growth_for_these_energies": {"favours_the_defect": "most", "chemical_potentials_from_elements_at_0_K_eV": {"Cr": -0.79, "Si": 0.0}, "in_equilibrium_with": ["the phases into which the crystal would decompose, in its place", "elemental Si", "solid CrSi₂ from the Materials Project"]}, "unpaired_electrons": {"0": 2, "-1": 3}}, "bader_charges": {"method": "Bader's partition of r²SCAN's density in our DFT code, on VASP's structures and spins, in units of e. They are usually much smaller than formal charges.", "doubt": "For this defect, or for many in silicon, our DFT code warned of the partition, or left some electrons in basins without a nucleus. So all these charges may be far off.", "by_the_cell's_charge": {"0": {"guest": 0.69, "atom_that_it_replaces": 0.18, "nearest_neighbours": [{"element": "Ge", "count": 2, "mean_charge": -0.48, "in_the_perfect_crystal": -0.38}, {"element": "Si", "count": 2, "mean_charge": -0.09, "in_the_perfect_crystal": 0.05}]}, "−1": {"guest": 0.7, "atom_that_it_replaces": 0.18, "nearest_neighbours": [{"element": "Ge", "count": 2, "mean_charge": -0.47, "in_the_perfect_crystal": -0.38}, {"element": "Si", "count": 2, "mean_charge": -0.02, "in_the_perfect_crystal": 0.05}]}}}, "second_code": {"method": "Our DFT code repeated the stable states in r²SCAN as single points on VASP's structures and spins, with its own PAW files and its own energies of the elements. It then searched each for a lower electronic state, with the spin free and the atoms held. The structures, the band edges, any change in a larger supercell and any hydrogen-like estimate are taken from the first calculation, so those aren't checked.", "levels_above_valence_band": {"(0/−1)": {"VASP_eV": 0.9, "dft_eV": 0.9, "difference_as_percent_of_the_gap": 0.4}}, "formation_energy_from_the_elements_in_mid_gap": {"VASP_eV": 2.15, "dft_eV": 2.12, "difference_as_percent": -1.5}, "search_by_charge": {"0": "It found no state more than 0.05 eV lower.", "−1": "It found no state more than 0.05 eV lower."}}}, "HSE06": {"method": {"name": "HSE06 supercell at one k-point, with the atoms relaxed from where r²SCAN left them after a search in PBEsol, and corrected for its size, with r²SCAN's changes of energy in a larger supercell of 96 atoms at four k-points", "program": "Our DFT code, after the semilocal runs in VASP 6.6.1, with our own scripts for the search, the relaxations and the size correction", "known_error": "As it's run here, against 45 measured levels of 3d metals on a site (19 in Si or Ge), this method was 0.18 eV off on average, or 16% of the gap (101% at worst), where guessing mid-gap is 24% off. Any that it didn't find in the gap (7) count as at its edge. That missed our pass mark, since it often mistook the change from one guest to another. As it's run here, 30 levels of 3d metals were 0.18 eV from measured ones on average, or 21% of their mean depth. Any that it didn't find in the gap (5) count as at its edge. For impurities of all sorts it missed our pass mark in Ge, since it lacked over a fifth of the levels and it often mistook the change from one guest to another: 30 levels were 24% of the gap off on average, and mostly too high. The tests of the method as it's run here weren't blind: the calculation, and our rules for which values count, were refined after results on those cases had been seen, though nothing was fitted to them."}, "values": {"host_band_gap_eV": 0.91, "stable_charges": [0, -1], "transition_levels": [{"charges": "0/-1", "above_valence_band_eV": 0.74, "below_conduction_band_eV": 0.18}], "capture_of_a_carrier": {"check_of_the_relaxation_energy": {"method": "r²SCAN in VASP, on its own structures, corrected for each cell's size", "in_the_first_supercell_at_one_k_point_eV": 0.12, "in_96_atoms_with_four_k_points_eV": 0.12}, "charge_before": -1, "captures": "hole", "zero_phonon_line_eV": 0.74, "relaxation_energy_eV": 0.15, "mean_phonon_energy_meV": 27, "huang_rhys_factor": 5.7, "classical_barrier_to_nonradiative_capture_eV": 0.57, "emission_peak_if_radiative_eV": 0.59, "emission_width_at_300_K_eV": 0.22}}}, "DD-RSH-CAM": {"method": {"name": "DD-RSH-CAM supercell at one k-point, with the atoms relaxed from where r²SCAN left them after a search in PBEsol, and corrected for its size, with r²SCAN's changes of energy in a larger supercell of 96 atoms at four k-points", "program": "Our DFT code, after the semilocal runs in VASP 6.6.1, with our own scripts for the search, the relaxations and the size correction", "known_error": "As it's run here, against 42 measured levels of 3d metals on a site (19 in Si or Ge), this method was 0.23 eV off on average, or 19% of the gap (89% at worst), where guessing mid-gap is 24% off. Any that it didn't find in the gap (7) count as at its edge. That missed our pass mark, since it often mistook the change from one guest to another. It gave no value for 3 more. As it's run here, 27 levels of 3d metals were 0.44 eV from measured ones on average, or 51% of their mean depth. We count that as a miss. Any that it didn't find in the gap (7) count as at its edge. It gave no value for 3 more, which may be the harder ones. For impurities of all sorts it missed our pass mark in Ge, since it lacked over a fifth of the levels and it often mistook the change from one guest to another: 30 levels were 23% of the gap off on average, and mostly too high. The tests of the method as it's run here weren't blind: the calculation, and our rules for which values count, were refined after results on those cases had been seen, though nothing was fitted to them."}, "values": {"host_band_gap_eV": 0.86, "stable_charges": [0, -1], "transition_levels": [{"charges": "0/-1", "above_valence_band_eV": 0.65, "below_conduction_band_eV": 0.22}], "capture_of_a_carrier": {"check_of_the_relaxation_energy": {"method": "r²SCAN in VASP, on its own structures, corrected for each cell's size", "in_the_first_supercell_at_one_k_point_eV": 0.12, "in_96_atoms_with_four_k_points_eV": 0.12}, "charge_before": -1, "captures": "hole", "zero_phonon_line_eV": 0.65, "relaxation_energy_eV": 0.15, "mean_phonon_energy_meV": 27, "huang_rhys_factor": 5.5, "classical_barrier_to_nonradiative_capture_eV": 0.42, "emission_peak_if_radiative_eV": 0.5, "emission_width_at_300_K_eV": 0.21}}}}, "agreement": "The functionals r²SCAN, HSE06 and DD-RSH-CAM agree that this defect can turn negative (an acceptor level), and that it is stable at a charge of 0 and −1. A level counts here however deep it is, and needn't dope the crystal. The one level that can be compared is (0/−1): r²SCAN, HSE06 and DD-RSH-CAM put it 98%, 81% and 76% of the way up their gaps, and differ by 22% of the gap. These results aren't independent: the hybrids start from r²SCAN's structures and spins, or from each other's, and try no other charge, and r²SCAN takes HSE06's band edges.", "formation_energy_from_the_elements_in_mid_gap": {"about": "The guest comes from its element at 0 K, and any atom that it replaces returns to its own, so no compound limits their chemical potentials. The Fermi level is in the middle of HSE06's gap, and each method has its own lowest charge there. The elements have r²SCAN's structures and magnetic orders in each method, but for weak moments and moves worth under 0.05 eV, and any change that r²SCAN found in a larger supercell is added in each. Unless it's noted otherwise, the r²SCAN and rev-vdW-DF2 values are VASP's, shifted by our DFT code's difference from it on single points in r²SCAN. The HSE06 value comes from the same code and supercells as its levels, with no dispersion forces. The rev-vdW-DF2 value comes from single points in VASP on r²SCAN's structures and spins, at each charge within 0.5 eV of the lowest in r²SCAN. HSE06's and rev-vdW-DF2's formation energies haven't been checked against measurements. HSE06's value rests on elemental Cr, and a hybrid is poorly suited to a magnetic metal.", "r²SCAN": {"program": "VASP, shifted towards our DFT code", "charge": 0, "energy_eV": 2.12}, "HSE06": {"program": "our DFT code", "charge": 0, "energy_eV": 2.29, "by_charge_with_fermi_level_at_valence_band_top_eV": {"0": 2.29, "−1": 3.03}}, "rev-vdW-DF2": {"program": "VASP, shifted towards our DFT code", "charge": 0, "energy_eV": 2.27}, "agreement": {"on_the_sign": "they agree", "spread_eV": 0.17, "spread_as_percent_of_the_mean_size": 8}}, "explaining_quantities": {"about": "These are for the first supercell, and the charges that came out stable, except those whose energy is only an estimate. Each functional relaxes from the last one's structure, and stops once it's predicted to gain under 8 meV more (16 in r²SCAN, after its first step), so distances may be a few hundredths of an Å off its own minimum, or still the last one's. One k-point can split bonds that should be equal, by as much as 6% for a soft centre in a narrow gap, and so a splitting of that size doesn't show a real distortion. A guest's move off its site may be false too. Orbitals are Kohn–Sham ones at the supercell's one k-point, which misses the band edges, and count from that functional's own valence-band top with no correction for the cell's charge, so they aren't transition levels. The nearest atoms needn't all be bonded.", "host_band_edges_on_r²SCAN's_structure_with_the_mean_potentials_aligned": {"r²SCAN": {"valence_band_top_eV": 0.0, "conduction_band_bottom_eV": 0.57}, "HSE06": {"valence_band_top_eV": -0.23, "conduction_band_bottom_eV": 0.69}}, "host_static_permittivity_in_r²SCAN_principal_values": [12.4, 12.4, 12.4], "r²SCAN": {"moments_and_shares": "within VASP's atomic spheres", "nearest_atoms_of_the_replaced_atom_Å": {"Si": [2.36, 2.36], "Ge": [2.39, 2.39]}, "by_charge": {"0": {"nearest_atoms_Å": {"Si": [2.42, 2.42], "Ge": [2.44, 2.44]}, "guest_off_its_site_Å": 0.03, "largest_move_of_a_host_atom_Å": 0.07, "the_cell's_moment_μB": 2, "moment_on_the_guest_μB": 2.7, "highest_filled_orbital": {"eV": -0.21, "percent_on_the_guest": 14}, "lowest_empty_orbital": {"eV": 0.63, "percent_on_the_guest": 46}}, "-1": {"nearest_atoms_Å": {"Si": [2.41, 2.43], "Ge": [2.44, 2.44]}, "guest_off_its_site_Å": 0.11, "largest_move_of_a_host_atom_Å": 0.16, "the_cell's_moment_μB": 3, "moment_on_the_guest_μB": 2.9, "highest_filled_orbital": {"eV": 0.43, "percent_on_the_guest": 45}, "lowest_empty_orbital": {"eV": 0.85, "percent_on_the_guest": 51}}}}, "HSE06": {"moments_and_shares": "Hirshfeld's and Voronoi's, in our DFT code", "nearest_atoms_of_the_replaced_atom_Å": {"Si": [2.36, 2.36], "Ge": [2.39, 2.39]}, "by_charge": {"0": {"nearest_atoms_Å": {"Si": [2.45, 2.45], "Ge": [2.47, 2.47]}, "guest_off_its_site_Å": 0.03, "largest_move_of_a_host_atom_Å": 0.09, "the_cell's_moment_μB": 2, "moment_on_the_guest_μB": 3.23, "highest_filled_orbital": {"eV": -0.18, "percent_on_the_guest": 8}, "lowest_empty_orbital": {"eV": 0.96, "percent_on_the_guest": 28}}, "-1": {"nearest_atoms_Å": {"Si": [2.43, 2.45], "Ge": [2.46, 2.46]}, "guest_off_its_site_Å": 0.12, "largest_move_of_a_host_atom_Å": 0.19, "the_cell's_moment_μB": 3, "moment_on_the_guest_μB": 3.42, "highest_filled_orbital": {"eV": 0.24, "percent_on_the_guest": 24}, "lowest_empty_orbital": {"eV": 1.23, "percent_on_the_guest": 33}}}}, "DD-RSH-CAM": {"moments_and_shares": "Hirshfeld's and Voronoi's, in our DFT code", "nearest_atoms_of_the_replaced_atom_Å": {"Si": [2.36, 2.36], "Ge": [2.39, 2.39]}, "by_charge": {"0": {"nearest_atoms_Å": {"Si": [2.47, 2.47], "Ge": [2.5, 2.5]}, "guest_off_its_site_Å": 0.03, "largest_move_of_a_host_atom_Å": 0.12, "the_cell's_moment_μB": 2, "moment_on_the_guest_μB": 3.57, "highest_filled_orbital": {"eV": -0.06, "percent_on_the_guest": 8}, "lowest_empty_orbital": {"eV": 0.9, "percent_on_the_guest": 24}}, "-1": {"nearest_atoms_Å": {"Si": [2.45, 2.47], "Ge": [2.49, 2.49]}, "guest_off_its_site_Å": 0.13, "largest_move_of_a_host_atom_Å": 0.21, "the_cell's_moment_μB": 3, "moment_on_the_guest_μB": 3.66, "highest_filled_orbital": {"eV": 0.15, "percent_on_the_guest": 18}, "lowest_empty_orbital": {"eV": 1.29, "percent_on_the_guest": 31}}}}}, "structure": {"host": {"relaxed_in": "r²SCAN", "relaxed_by": "our DFT code", "cell": {"a": 3.886, "c": 5.493}, "sites": [["Ge", "1a", 0, 0, 0], ["Si", "1c", 0.5, 0.5, 0.5], ["Si", "2g", 0, 0.5, 0.2549]], "starting_structure": "an ordered model of a disordered alloy, made by putting other elements into a structure from the Materials Project or the Crystallography Open Database and relaxing it with the learned potential PET-OMat"}, "defect_in_r²SCAN": {"supercell_vectors_Å": [[-3.886, -7.771, -5.493], [3.886, -7.771, 5.493], [-7.771, 3.886, 5.493]], "the_16_nearest_atoms_from_the_guest_by_charge_Å": {"0": [["Si", -1.97, 0.0, 1.4], ["Si", 1.99, 0.01, 1.39], ["Ge", 0.02, -1.98, -1.42], ["Ge", 0.02, 1.99, -1.42], ["Si", -1.94, -1.94, 2.73], ["Si", -1.94, 1.96, 2.72], ["Si", 0.01, -3.87, 0.03], ["Si", 1.96, -1.95, 2.72], ["Si", -3.88, 0.01, 0.01], ["Si", 1.96, 1.96, 2.72], ["Si", 0.01, 3.89, 0.04], ["Si", 3.9, 0.01, 0.03], ["Si", -1.94, -1.95, -2.8], ["Si", -1.93, 1.96, -2.79], ["Si", 1.97, -1.94, -2.8], ["Si", 1.97, 1.96, -2.8]], "-1": [["Si", 1.9, 0.01, 1.48], ["Si", -2.02, 0.01, 1.35], ["Ge", -0.17, -1.9, -1.51], ["Ge", -0.16, 1.91, -1.51], ["Si", 3.76, 0.02, 0.03], ["Si", -0.11, -3.79, -0.02], ["Si", -0.11, 3.81, -0.03], ["Si", 1.88, -1.95, 2.73], ["Si", 1.88, 1.97, 2.73], ["Si", -2.05, -1.92, 2.69], ["Si", 1.82, -1.95, -2.84], ["Si", 1.82, 1.96, -2.85], ["Si", -2.06, 1.95, 2.7], ["Si", -3.96, 0.0, -0.01], ["Si", -2.08, 1.98, -2.88], ["Si", -2.08, -1.98, -2.89]]}}}, "notes": {"on all the methods": ["Charges from +2 to −2 were calculated, in a supercell of 48 atoms whose images lie 10.3 Å apart. There, at one mean-value k-point, away from Γ, VASP relaxed 90 defect structures with PBEsol, and then, with r²SCAN, the best at each charge that the defect held. A relaxation stops, often at its first step in the second functional, once it is predicted to gain under 4 meV more in the first or 8 meV in the second (16 after its first step), and that gain is counted. One that runs out of steps may have up to 50 meV left. The size correction (after Kumagai and Oba) uses a static permittivity of 12.4. Of the structures in PBEsol, 20 began from random distortions on the reported site, at charges of 0, −1 and −2. Where PBEsol left other forms near the best there, the lowest few were relaxed in r²SCAN too. Next, one in PBEsol began from the best structure of a nearby charge. Of the forms from PBEsol, the best with the guest on its site was also relaxed in r²SCAN, however high it lay, at +2. That stage lowered the first supercell's own state by 0.16 eV at +2. Each of two sites of Si had its own search through the charges. The numbers here are for the site Si2, on which the defect costs least in r²SCAN, to within 0.05 eV, at a charge of 0.", "The levels on the other site are only for information, and are from r²SCAN's energies in the first supercell, counted from HSE06's valence-band top. On Si1 it costs 0.19 eV more in mid-gap, and has (0/−1) at 0.84 eV.", "Only the nearest neighbours are listed, so longer bonds may be left out.", "An element's sites are numbered in the order in which the structure lists them.", "Every value leaves out spin–orbit coupling, which in r²SCAN narrows the host's gap by 0.04 eV (7%).", "The host was relaxed with its symmetry kept. On a coarser k-mesh that both codes took, VASP's gap with the supercell's PAW files differs from our DFT code's in HSE06 by +0.010 eV (+1.1%), and in DD-RSH-CAM by +0.031 eV (+3.5%).", "DD-RSH-CAM's share of exact exchange comes from the electronic permittivity in r²SCAN, and wasn't made self-consistent. Fitted to the screening in the random-phase approximation on r²SCAN's bands, its inverse range is 1.23 Å⁻¹.", "The search can still miss a lower structure. In 91 settled defects of a random sample, twelve further random starting structures at each charge that they held lowered the least energy at some Fermi level by over 0.1 eV in 11, in r²SCAN's first supercell. The median of those falls was 0.4 eV (17% of the gap), and the largest 1.9 eV. Counting unstable charges too, 27 of 424 states fell by over 0.1 eV. This record's values include no such further random structures.", "At a charge of +2, the search's last stage replaced its earlier state, for a gain of under 0.5 eV. That earlier state could still be the lower in a larger supercell or a hybrid.", "To scale any error here, 0.1 eV is 11% of this crystal's gap in HSE06. The tests and other runs of ours that the methods' notes cite mostly used earlier builds of the programs."], "on r²SCAN": ["Aligned by the mean electrostatic potential, HSE06's valence-band top lies 0.23 eV below r²SCAN's, and its conduction-band bottom 0.12 eV above r²SCAN's, whose gap is 0.57 eV with the supercell's settings. Unless it is said below, a deep level stays put while those edges move, so its depth changes by that edge's shift.", "With r²SCAN, VASP also relaxed the states that are stable or nearly so in a larger supercell, of 96 atoms whose images lie 13.5 Å apart, and corrected them likewise. That changed their energies by +0.12 eV at 0 and +0.14 eV at −1. In that cell they and the perfect crystal were last relaxed with four k-points in place of one, which by itself changed their energies by up to 0.08 eV. The results include those changes, while the structures are the first cell's. Any other charge takes the change of the nearest one that was repeated. Counting from the valence-band top, the first cell alone gave (0/−1) at 0.88 eV. A still larger cell might move the formation energy by up to as much again, either way.", "At a charge of 0, with two unpaired electrons and 81% of the atoms' spin on one Cr, it has 2 Si at 2.42 Å and 2 Ge at 2.44 Å, where Si had 2 Si at 2.36 Å and 2 Ge at 2.39 Å. At a charge of −1, with three unpaired electrons and 87% of the atoms' spin on one Cr, it has 2 Si at 2.42 Å and 2 Ge at 2.44 Å, where Si had 2 Si at 2.36 Å and 2 Ge at 2.39 Å.", "These energies put the crystal 8 meV per atom above its competing phases of other formulas, which is within the functional's error, so it is taken as level with them, which narrows the chemical potentials' range or fixes them.", "Where Cr has a partly filled d or f shell, its levels are less sure, since r²SCAN misplaces such a shell.", "No formation energy is given at a charge of +2, where the spin that lay lowest in PBEsol had some of its charge in a band, so that the one that was kept may be an excited state.", "At a charge of −2, where it isn't stable, the last carriers may be the band's own, which only so small a cell holds near the defect. The level (0/−1) lies inside r²SCAN's own conduction band, and would leave the gap if it moved with that edge to HSE06's. The level (0/−1) lies so near the conduction-band bottom that the charge −1 may not be stable.", "The chemical potentials rest on energies at 0 K in r²SCAN, by our DFT code, of the elements, the host and any competing phases, each relaxed within its symmetry and searched for lower magnetic states in small cells. Those phases were picked from lists of known and predicted crystals by earlier calculations and learned potentials' estimates, so one may have been missed. Unmeasured cells that seem to be only the host with a little of the guest weren't counted."], "on HSE06": ["Our DFT code then relaxed the perfect cell and five of the defect's structures in HSE06, on the same lattice. The perfect cell's atoms hardly moved. The valence-band top and the gap of 0.91 eV are HSE06's by our DFT code for the crystal's own cell, whose atoms were relaxed likewise, but on a k-mesh and with its symmetry kept. That narrowed the gap by 0.01 eV.", "At each structure's end our DFT code searched for a lower electronic state, with the net spin free. The atoms were held in that search, so it can miss a state that is lower only once they have moved. For the states that count it found none more than 0.03 eV lower.", "With r²SCAN, VASP also relaxed the states that are stable or nearly so in a larger supercell, of 96 atoms whose images lie 13.5 Å apart, and corrected them likewise. That changed their energies by +0.12 eV at 0 and +0.14 eV at −1. In that cell they and the perfect crystal were last relaxed with four k-points in place of one, which by itself changed their energies by up to 0.08 eV. HSE06 wasn't run in that cell, and its energies at those charges are given the same changes. Any other charge takes the change of the nearest one that was repeated.", "As the Fermi level rises through the gap, the defect's charge goes from 0 to −1. (0/−1) lies 0.74 eV above the valence-band top and 0.18 eV below the conduction-band bottom. No positive state was found to be stable in the gap.", "Counting from the valence-band top, the study from r²SCAN's energies, in HSE06's gap of 0.92 eV on r²SCAN's structure, has (0/−1) at 0.90 eV.", "At a charge of 0, with two unpaired electrons and 72% of the atoms' spin on one Cr, it has 2 Si at 2.45 Å and 2 Ge at 2.47 Å, where Si had 2 Si at 2.36 Å and 2 Ge at 2.39 Å. At a charge of −1, with three unpaired electrons and 88% of the atoms' spin on one Cr, it has 2 Si at 2.44 Å and 2 Ge at 2.46 Å, where Si had 2 Si at 2.36 Å and 2 Ge at 2.39 Å.", "In HSE06 some of the charge is in a band at a charge of +2, so that state is left out.", "The defect's own relaxation in HSE06 gained 0.02 eV at 0, 0.01 eV at −1 and 0.01 eV at −2.", "At a charge of −1 the defect can capture a hole from the valence-band top, which frees 0.74 eV. The atoms then move, by 2.5 amu^½ Å in mass-weighted distance, and give 0.15 eV to phonons, so the emission peaks at 0.59 eV. By the forces that set off that motion, the phonons' mean energy is 27 meV, and so the Huang–Rhys factor is 5.7. That makes the band 0.15 eV wide at half its height in the cold, and 0.22 eV at 300 K. The two states' parabolas cross 0.57 eV up, which is the classical barrier to capture without light. Any error in HSE06's gap passes into these energies. Stiff modes rule the phonons' mean energy, so the Huang–Rhys factor is a lower bound. This isn't the light of a transition within Cr's own d or f shells, which wasn't calculated. This hybrid's light, as it's calculated here, wasn't checked against measurement.", "Where Cr has a partly filled d or f shell, its levels are less sure, since its starting structures and spins come from semilocal functionals, and a hybrid too can misplace such a shell."], "on DD-RSH-CAM": ["Our DFT code then relaxed the perfect cell and five of the defect's structures in DD-RSH-CAM, on the same lattice. The perfect cell's atoms hardly moved. The valence-band top and the gap of 0.86 eV are DD-RSH-CAM's by our DFT code for the crystal's own cell, whose atoms were relaxed likewise, but on a k-mesh and with its symmetry kept. That narrowed the gap by 0.03 eV. DD-RSH-CAM's share of exact exchange falls from 100% at short range to 8% at long range, which is the inverse of the crystal's electronic permittivity, and is half way between at 0.4 Å.", "At each structure's end our DFT code searched for a lower electronic state, with the net spin free. The atoms were held in that search, so it can miss a state that is lower only once they have moved. At a charge of +2 the state that counts is that search's, with four unpaired electrons, and lies 2.97 eV below the state with no net spin from which the search began, which is part of its gain on relaxing.", "With r²SCAN, VASP also relaxed the states that are stable or nearly so in a larger supercell, of 96 atoms whose images lie 13.5 Å apart, and corrected them likewise. That changed their energies by +0.12 eV at 0 and +0.14 eV at −1. In that cell they and the perfect crystal were last relaxed with four k-points in place of one, which by itself changed their energies by up to 0.08 eV. DD-RSH-CAM wasn't run in that cell, and its energies at those charges are given the same changes. Any other charge takes the change of the nearest one that was repeated.", "As the Fermi level rises through the gap, the defect's charge goes from 0 to −1. (0/−1) lies 0.65 eV above the valence-band top and 0.22 eV below the conduction-band bottom. No positive state was found to be stable in the gap (though the crossing (+2/0) lies only 0.21 eV inside the valence band).", "Counting from the valence-band top, the study from r²SCAN's energies, in HSE06's gap of 0.9 eV, has (0/−1) at 0.90 eV. That puts (0/−1) 0.02 eV below HSE06's conduction-band bottom.", "At a charge of 0, with two unpaired electrons and 69% of the atoms' spin on one Cr, it has 2 Si at 2.47 Å and 2 Ge at 2.50 Å, where Si had 2 Si at 2.36 Å and 2 Ge at 2.39 Å. At a charge of −1, with three unpaired electrons and 84% of the atoms' spin on one Cr, it has 2 Si at 2.46 Å and 2 Ge at 2.49 Å, where Si had 2 Si at 2.36 Å and 2 Ge at 2.39 Å.", "The defect's own relaxation in DD-RSH-CAM gained 3.21 eV at +2, 0.06 eV at 0, 0.05 eV at −1 and 0.04 eV at −2.", "At a charge of −1 the defect can capture a hole from the valence-band top, which frees 0.65 eV. The atoms then move, by 2.7 amu^½ Å in mass-weighted distance, and give 0.15 eV to phonons, so the emission peaks at 0.50 eV. By the forces that set off that motion, the phonons' mean energy is 27 meV, and so the Huang–Rhys factor is 5.5. That makes the band 0.15 eV wide at half its height in the cold, and 0.21 eV at 300 K. The two states' parabolas cross 0.42 eV up, which is the classical barrier to capture without light. Any error in DD-RSH-CAM's gap passes into these energies. Stiff modes rule the phonons' mean energy, so the Huang–Rhys factor is a lower bound. This isn't the light of a transition within Cr's own d or f shells, which wasn't calculated. This hybrid's light, as it's calculated here, wasn't checked against measurement.", "Where Cr has a partly filled d or f shell, its levels are less sure, since its starting structures and spins come from semilocal functionals, and a hybrid too can misplace such a shell."]}, "run_times": ["HSE06 single point, with a search for lower states, in our DFT code, 2 runs (48 atoms): 102 to 423 s each on 8 vCPUs (AMD EPYC, Intel Xeon).", "HSE06 relaxation, with a search for lower states, in our DFT code, 6 runs (48 atoms): 46 to 1,189 s each on 8 vCPUs (AMD EPYC, Intel Xeon).", "HSE06 band edges of the host in our DFT code, 2 runs (4 atoms): 6 s each on 16 vCPUs (AMD EPYC).", "HSE06 relaxation of the host's own cell in our DFT code (4 atoms): 11 s on 8 vCPUs (Intel Xeon).", "DD-RSH-CAM single point, with a search for lower states, in our DFT code, 2 runs (48 atoms): 376 to 942 s each on 8 vCPUs (Intel Xeon).", "DD-RSH-CAM relaxation, with a search for lower states, in our DFT code, 6 runs (48 atoms): 54 to 1,639 s each on 8 vCPUs (AMD EPYC, Intel Xeon).", "DD-RSH-CAM band edges of the host in our DFT code, 2 runs (4 atoms): 6 to 7 s each on 16 vCPUs (AMD EPYC).", "DD-RSH-CAM relaxation of the host's own cell in our DFT code (4 atoms): 11 s on 8 vCPUs (AMD EPYC).", "HSE06 single point of a reference in our DFT code, 2 runs (2 atoms): 7 to 29 s each on 8 vCPUs (AMD EPYC).", "r²SCAN single point, with a search for lower states, in our DFT code, 3 runs (48 atoms): 37 to 136 s each on 8 vCPUs (AMD EPYC, Intel Xeon).", "r²SCAN single point of a reference in our DFT code, 2 runs (2 atoms): 2 to 8 s each on 8 vCPUs (AMD EPYC)."]}